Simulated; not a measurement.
{"formula": "YPS", "space_group": "Pnma", "property": "electric field gradients and quadrupole couplings", "method": {"name": "r²SCAN", "program": "dft", "known_error": "In our tests on 74 crystals, 83 quadrupole couplings of various elements lay typically 10% from the measured ones, and within 25% four times in five, though small ones can be far off."}, "notes": ["The gradients are for atoms at rest. Vzz is the tensor's principal value of largest size. A coupling is the size of eQVzz/h, for the isotope's tabulated quadrupole moment Q (Stone, IAEA, INDC(NDS)-0833, 2021).", "The remaining notes are on the crystal's structure and ground state.", "A crystal with this formula and space group has been made, but this one began from another, predicted structure, and needn't have the same arrangement of atoms."], "caution": "Some of these results are doubtful; see the notes after them.", "structure": {"cell": {"a": 7.022, "b": 3.66, "c": 9.211}, "sites": [["Y", "4c", 0.2072, 0.25, 0.1611], ["P", "4c", 0.0884, 0.25, 0.4624], ["S", "4c", 0.0893, 0.25, 0.845]], "relaxed_in": "r²SCAN", "starting_structure": "a calculated one from the Alexandria database"}, "values": {"sites": {"Y": {"Vzz_1e21_V_per_m2": -1.86, "asymmetry": 0.74}, "P": {"Vzz_1e21_V_per_m2": -11.8, "asymmetry": 0.6}, "S": {"Vzz_1e21_V_per_m2": 1.87, "asymmetry": 0.0, "Vzz_axis": "at 44° to its shortest bond (to Y)", "isotope": "33S", "quadrupole_coupling_size_MHz": 3.14, "highest_NQR_line_MHz": 1.57}}}, "ground_state": {"method": "r²SCAN", "program": "dft", "energy_above_hull_meV_per_atom": 72, "magnetic_order": "none"}, "notes_on_the_results": {"notes": ["Among the atoms of S, Vzz lies along 2 different directions.", "By Löwdin's projections, S's p orbital along the axis of Vzz holds 1.56 electrons, and the two across it 1.60 each on average. These counts move charge from anions to cations, so they compare only between sites with like neighbours, and to about 0.03 electron. In our tests an imbalance of under 0.2 electron followed the gradient poorly.", "At Y and P, a coarser mesh of k-points may change the gradient by up to a quarter, or by 0.04 × 10²¹ V/m² where it is small.", "The remaining notes are on the crystal's structure and ground state.", "The crystal lies 72 meV per atom above another structure of this formula, one from the Materials Project in space group Pnma too but with its atoms arranged differently.", "The ground state's bands, in r²SCAN, touch or overlap only slightly, and that functional can close a real gap."]}, "run_times": {"this_property": ["r²SCAN single point with electric field gradients (12 atoms, 780 k-points): 16 s on 16 vCPUs (Intel Xeon).", "r²SCAN single point with electric field gradients (12 atoms, 360 k-points): 33 s on 4 vCPUs (Intel Xeon).", "r²SCAN single point (12 atoms, 360 k-points): 29 s on 4 vCPUs (Intel Xeon).", "Together these used 8.4 vCPU-minutes."]}}